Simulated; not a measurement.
{"formula": "SrB4O7", "space_group": "Pmn2_1", "property": "Bader charges", "method": {"name": "r²SCAN, with Bader's analysis of the density", "program": "our DFT code", "known_error": "In our tests on over 100 crystals, our DFT code's and VASP's mean charges of an element differed by 0.01 e in the median, and by about 0.3 e at most, in perchlorates, where our DFT code's match a calculation with all the electrons."}, "notes": ["A Bader charge is not an oxidation state: in a salt it's usually smaller, and in an alloy it also counts how the atoms share the space.", "Our own script averages the atoms' charges, and gives any maximum of the density on a bond between two like atoms of a non-metal or metalloid to those atoms.", "The remaining notes are on the crystal's structure and ground state.", "The gap in r²SCAN is typically 20 to 30% too narrow, by our tests."], "structure": {"cell": {"a": 10.719, "b": 4.429, "c": 4.238}, "sites": [["Sr", "2a", 0, 0.2115, 0], ["B", "4b", 0.1217, 0.674, 0.4704], ["B", "4b", 0.249, 0.8218, 0.9952], ["O", "2a", 0, 0.7723, 0.5761], ["O", "4b", 0.1355, 0.7264, 0.1342], ["O", "4b", 0.1414, 0.357, 0.5418], ["O", "4b", 0.2223, 0.868, 0.6381]], "relaxed_in": "r²SCAN", "starting_structure": "a measured one from the Crystallography Open Database"}, "values": {"mean_charges_e": {"Sr": 1.69, "B": 2.44, "O": -1.63}, "mean_basin_volumes_Å3": {"Sr": 15.6, "B": 1.2, "O": 11.5}}, "ground_state": {"method": "r²SCAN", "program": "our DFT code", "energy_above_hull_meV_per_atom": 0, "magnetic_order": "none"}, "run_times": {"this_property": ["Our DFT code, r²SCAN single point with Bader charges (24 atoms, 196 k-points): 48 s on 4 vCPUs (AMD EPYC)."]}}